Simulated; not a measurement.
{"formula": "Ga2TeS2", "space_group": "Cc", "property": "point defect", "of": {"defect": "interstitial H"}, "method": {"name": "DD-RSH-CAM supercell at one k-point, with the atoms held where r²SCAN+rVV10 left them after a search in PBEsol, and corrected for its size", "program": "VASP 6.6.1, with our DFT code for the band gap and the permittivities, and pydefect 0.10.1 for the correction", "known_error": "Hydrogen's levels were 0.13 eV from measured ones on average in eight semiconductors."}, "notes": ["Charges from +1 to −1 were calculated, in a supercell of 50 atoms whose images lie 10.5 Å apart. There, at one mean-value k-point, away from Γ, VASP relaxed 13 defect structures with PBEsol, and then, with r²SCAN+rVV10, the best at each charge that the defect held. A relaxation stops, often at its first step in the second functional, once it is predicted to gain under 4 meV more in the first or 8 meV in the second, and that gain is counted. One that runs out of steps may have up to 50 meV left. The size correction (after Kumagai and Oba) uses a static permittivity of 9.4 to 14.1 by axis.", "VASP then ran DD-RSH-CAM on four of the defect's structures and on the perfect cell, with the atoms held. Those are the states that were stable in r²SCAN or might become so, and the hybrid hasn't tested any other charge. The valence-band top is the perfect cell's highest level, moved by r²SCAN's step from its k-point to the true top, and the gap of 2.9 eV is DD-RSH-CAM's by our DFT code. These values leave out spin–orbit coupling, which narrows the ground state's gap by 0.11 eV. DD-RSH-CAM's share of exact exchange falls from 100% at short range to 15% at long range, which is the inverse of the crystal's electronic permittivity, and is half way between at 0.4 Å.", "Only its likeliest places were calculated, so a lower one may have been missed. Only the nearest neighbours are listed, so longer bonds may be left out.", "The remaining notes are on the crystal's structure and ground state.", "The gap in r²SCAN+rVV10 is typically 20 to 30% too narrow, by our tests.", "With spin–orbit coupling a gap in r²SCAN+rVV10 is usually too narrow, so it needn't be nearer the real one than the gap without."], "caution": "The crystal's structure or ground state is in some doubt; see the notes after the results.", "structure": {"cell": {"a": 11.956, "b": 6.483, "c": 7.385, "beta": 119.77}, "sites": [["Ga", "4a", 0, 0.0707, 0], ["Ga", "4a", 0.1481, 0.4065, 0.4809], ["Te", "4a", 0.3529, 0.3598, 0.0979], ["S", "4a", 0.0313, 0.4126, 0.1149], ["S", "4a", 0.1877, 0.0886, 0.6061]], "relaxed_in": "r²SCAN+rVV10", "starting_structure": "a calculated one from the Open Quantum Materials Database"}, "values": {"host_band_gap_eV": 2.9, "stable_charges": [1, -1], "transition_levels": [{"charges": "+1/-1", "above_valence_band_eV": 1.91, "below_conduction_band_eV": 0.99}]}, "ground_state": {"method": "r²SCAN+rVV10", "program": "our DFT code", "energy_above_hull_meV_per_atom": 58, "magnetic_order": "none"}, "notes_on_the_results": {"notes": ["As the Fermi level rises through the gap, the defect's charge goes from +1 to −1. (+1/−1) lies 1.91 eV above the valence-band top and 0.99 eV below the conduction-band bottom. It takes more than one electron at once (negative U), and there the charge 0 lies 0.66 eV higher.", "Counting from the valence-band top, the study from r²SCAN+rVV10's energies, in HSE06's gap of 2.5 eV, has (+1/−1) at 1.55 eV. That puts (+1/−1) 0.98 eV below HSE06's conduction-band bottom.", "At a charge of +1, it has 1 S at 1.40 Å. At a charge of −1, it has 1 Ga at 1.51 Å, and one Ga atom has moved 1.3 Å towards it.", "The remaining notes are on the crystal's structure and ground state.", "The crystal lies 58 meV per atom above another structure of this formula, one from the Materials Project in space group I4_1md."]}, "run_times": {"this_property": ["Our DFT code, r²SCAN DFPT permittivity and Born charges with their ground state (10 atoms, 60 k-points, further k-points of its own for the field's response): 39 s on 16 vCPUs (Intel Xeon).", "Our DFT code, RPA@r²SCAN dielectric matrix at one q-point with its ground state (10 atoms, 4 k-points, 1,036 empty bands, 150 eV screening cutoff): 31 s on 16 vCPUs (Intel Xeon).", "Our DFT code, DD-RSH-CAM single point (10 atoms, 36 k-points): 64 s on 16 vCPUs (Intel Xeon).", "Our DFT code, DD-RSH-CAM's screened stand-in single point with band energies (10 atoms, 36 k-points, bands at 1 k-point): 43 s on 16 vCPUs (AMD EPYC).", "Our DFT code, r²SCAN single point, 2 runs (10 atoms): 8 s (36 k-points) and 23 s (180 k-points) on 4 vCPUs (AMD EPYC).", "Our DFT code, r²SCAN single point with band energies (10 atoms, 36 k-points, bands at 90 k-points): 10 s on 16 vCPUs (AMD EPYC).", "Our DFT code, r²SCAN single point with band energies, 3 runs (10 atoms): from 8 s (36 k-points, bands at 5 k-points) to 23 s (100 k-points, bands at 4 k-points) on 4 vCPUs, summing to 42 s.", "Our DFT code, HSE06 single point with band energies (10 atoms, 36 k-points, bands at 1 k-point): 84 s on 16 vCPUs (Intel Xeon).", "Our DFT code, r²SCAN DFPT Γ-point phonons, permittivity and Born charges with their ground state (10 atoms, 60 k-points, further k-points of its own for the field's response): 44 s on 16 vCPUs (AMD EPYC).", "pydefect, finite-size charge corrections, 19 runs: 2 to 4 s each on 4 vCPUs, summing to 46 s.", "Its runs, timed or not, include those on the perfect crystal, and the semilocal search for the defect's structures."]}}